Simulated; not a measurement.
{"formula": "K3SbBr6", "space_group": "P2_1/c", "property": "electric field gradients and quadrupole couplings", "method": {"name": "r²SCAN+rVV10", "program": "dft", "known_error": "In our tests on 74 crystals, 83 quadrupole couplings of various elements lay typically 10% from the measured ones, and within 25% four times in five, though small ones can be far off."}, "notes": ["The gradients are for atoms at rest. Vzz is the tensor's principal value of largest size. A coupling is the size of eQVzz/h, for the isotope's tabulated quadrupole moment Q (Stone, IAEA, INDC(NDS)-0833, 2021). A site's number counts its element's sites in the structure's order.", "Spin–orbit coupling is left out, which can move the gradients at and beside Sb. In our tests it moved some heavy elements' by next to nothing, and Bi's in Bi₂Se₃ by over half.", "The remaining notes are on the crystal's structure and ground state.", "The gap of a halide in r²SCAN+rVV10 is typically 25 to 35% too narrow, by our tests.", "With spin–orbit coupling a gap in r²SCAN+rVV10 is usually too narrow, so it needn't be nearer the real one than the gap without."], "caution": "Some of these results are doubtful; see the notes after them.", "values": {"sites": {"K1": {"Vzz_1e21_V_per_m2": 0.62, "asymmetry": 0.31, "isotope": "39K", "quadrupole_coupling_size_MHz": 0.911, "highest_NQR_line_MHz": 0.462}, "K2": {"Vzz_1e21_V_per_m2": 0.96, "asymmetry": 0.99, "isotope": "39K", "quadrupole_coupling_size_MHz": 1.4, "highest_NQR_line_MHz": 0.807}, "Sb": {"Vzz_1e21_V_per_m2": 1.66, "asymmetry": 0.44, "isotope": "121Sb", "quadrupole_coupling_size_MHz": 21.8, "highest_NQR_line_MHz": 6.31}, "Br1": {"Vzz_1e21_V_per_m2": 22.5, "asymmetry": 0.05, "Vzz_axis": "towards a neighbouring Sb", "isotope": "79Br", "quadrupole_coupling_size_MHz": 168, "highest_NQR_line_MHz": 83.9}, "Br2": {"Vzz_1e21_V_per_m2": 24.5, "asymmetry": 0.15, "Vzz_axis": "towards a neighbouring Sb", "isotope": "79Br", "quadrupole_coupling_size_MHz": 183, "highest_NQR_line_MHz": 91.7}, "Br3": {"Vzz_1e21_V_per_m2": 23.0, "asymmetry": 0.18, "Vzz_axis": "towards a neighbouring Sb", "isotope": "79Br", "quadrupole_coupling_size_MHz": 172, "highest_NQR_line_MHz": 86.4}}}, "structure": {"cell": {"a": 7.504, "b": 8.365, "c": 13.139, "beta": 122.99}, "sites": [["K", "2a", 0, 0, 0], ["K", "4e", 0.206, 0.0974, 0.7473], ["Sb", "2d", 0.5, 0, 0.5], ["Br", "4e", 0.1317, 0.1685, 0.4406], ["Br", "4e", 0.2734, 0.7092, 0.4272], ["Br", "4e", 0.4081, 0.0532, 0.2652]], "relaxed_in": "r²SCAN+rVV10", "starting_structure": "a calculated one from the Open Quantum Materials Database"}, "ground_state": {"method": "r²SCAN+rVV10", "program": "dft", "energy_above_hull_meV_per_atom": 13, "magnetic_order": "none"}, "notes_on_the_results": {"notes": ["By Löwdin's projections, Br1's p orbital along the axis of Vzz holds 1.69 electrons, and the two across it 1.94 each on average; Br2's p orbital along the axis of Vzz holds 1.69 electrons, and the two across it 1.94 each on average; Br3's p orbital along the axis of Vzz holds 1.69 electrons, and the two across it 1.94 each on average. These counts move charge from anions to cations, so they compare only between sites with like neighbours, and to about 0.03 electron. In our tests such counts followed large changes of a gradient, but not always those of about 10%.", "Where the asymmetry is near 1, Vzz's sign and axis say little."]}, "run_times": {"this_property": ["r²SCAN+rVV10 single point with electric field gradients (20 atoms, 60 k-points): 18 s on 16 vCPUs (Intel Xeon).", "r²SCAN+rVV10 single point (20 atoms, 60 k-points): 12 s on 16 vCPUs (AMD EPYC).", "Together these used 8.0 vCPU-minutes."]}}